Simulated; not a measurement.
{"formula": "Zr5SiBi3", "space_group": "P6_3/mcm", "property": "electric field gradients and quadrupole couplings", "method": {"name": "r²SCAN", "program": "dft", "known_error": "In our tests on 74 crystals, 83 quadrupole couplings of various elements lay typically 10% from the measured ones, and within 25% four times in five, though small ones can be far off."}, "notes": ["The gradients are for atoms at rest. Vzz is the tensor's principal value of largest size. A coupling is the size of eQVzz/h, for the isotope's tabulated quadrupole moment Q (Stone, IAEA, INDC(NDS)-0833, 2021, and for Bi arXiv:2503.19488). A site's number counts its element's sites in the structure's order. The gradients are calculated with harder PAW data than usual, which can change the gradients at elements other than Bi by about a tenth.", "Spin–orbit coupling is left out, which can move the gradients at and beside Bi. In our tests it moved some heavy elements' by next to nothing, and Bi's in Bi₂Se₃ by over half."], "caution": "Some of these results are doubtful; see the notes after them.", "values": {"sites": {"Zr1": {"Vzz_1e21_V_per_m2": -2.79, "asymmetry": 0.0, "isotope": "91Zr", "quadrupole_coupling_size_MHz": 11.9, "highest_NQR_line_MHz": 3.56}, "Zr2": {"Vzz_1e21_V_per_m2": -3.36, "asymmetry": 0.05, "isotope": "91Zr", "quadrupole_coupling_size_MHz": 14.3, "highest_NQR_line_MHz": 4.29}, "Si": {"Vzz_1e21_V_per_m2": 3.72, "asymmetry": 0.0}, "Bi": {"Vzz_1e21_V_per_m2": -19.3, "asymmetry": 0.81, "Vzz_axis": "at right angles to c", "isotope": "209Bi", "quadrupole_coupling_size_MHz": 197, "highest_NQR_line_MHz": 31.0}}}, "structure": {"cell": {"a": 8.806, "c": 5.93}, "sites": [["Zr", "4d", "1/3", "2/3", 0], ["Zr", "6g", 0.2553, 0, 0.25], ["Si", "2b", 0, 0, 0], ["Bi", "6g", 0.6049, 0, 0.25]], "relaxed_in": "r²SCAN", "starting_structure": "a calculated one from the Open Quantum Materials Database"}, "ground_state": {"method": "r²SCAN", "program": "dft", "energy_above_hull_meV_per_atom": 9, "magnetic_order": "none"}, "notes_on_the_results": {"notes": ["By Löwdin's projections, Bi's p orbital along the axis of Vzz holds 1.25 electrons, and the two across it 1.17 each on average. These counts move charge from anions to cations, so they compare only between sites with like neighbours, and to about 0.03 electron. In our tests an imbalance of under 0.2 electron followed the gradient poorly.", "At Zr1, Zr2 and Si, a coarser mesh of k-points may change the gradient by up to a quarter, or by 0.04 × 10²¹ V/m² where it is small.", "Where the asymmetry is near 1, Vzz's sign and axis say little."]}, "run_times": {"this_property": ["r²SCAN single point with electric field gradients, 2 runs (18 atoms, 800 eV cutoff): 30 s (324 k-points) and 37 s (704 k-points) on 16 vCPUs (AMD EPYC).", "r²SCAN single point (18 atoms, 324 k-points): 18 s on 16 vCPUs (AMD EPYC).", "Together these used 23 vCPU-minutes."]}}